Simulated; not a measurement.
{"formula": "BaCd2Sb2", "space_group": "P-3m1", "property": "effective masses", "method": {"name": "r²SCAN+rVV10 without spin–orbit coupling or phonons, as the bare bands' conductivity masses, averaged over each edge's carriers at 300 K", "program": "The DFT code and BoltzTraP2 26.3.1"}, "notes": ["A carrier's mass is the harmonic mean over directions.", "The distance to the next band is the least at one k-point, among the states within 0.1 eV of the edge.", "Spin–orbit coupling on its heavy atoms can change the masses markedly.", "Spin–orbit coupling splits a degenerate valence top, and can make the holes' density-of-states mass lighter.", "Coordinates of k are in the reciprocal axes of the conventional cell.", "The remaining notes are on the crystal's structure and ground state.", "With spin–orbit coupling a gap in r²SCAN+rVV10 is usually too narrow, so it needn't be nearer the real one than the gap without."], "caution": "Some of these results are doubtful; see the notes after them.", "values": {"electron_mass_mₑ": 0.12, "electron_masses_by_direction_mₑ": {"in the ab plane": 0.083, "along c": 8.7}, "electron_density_of_states_mass_mₑ": 0.43, "effective_density_of_conduction_states_at_300_K_per_cm3": 7.2e+18, "conduction_bottom_at": "near k = (0, 0, 0.19)", "distance_to_the_next_conduction_band_eV": 0.76, "hole_mass_mₑ": 0.29, "hole_masses_by_direction_mₑ": {"in the ab plane": 0.24, "along c": 0.46}, "hole_density_of_states_mass_mₑ": 0.58, "effective_density_of_valence_states_at_300_K_per_cm3": 1.1e+19, "valence_top_at": "Γ", "distance_to_the_next_valence_band_eV": 0.0}, "structure": {"cell": {"a": 4.789, "c": 8.084}, "sites": [["Ba", "1a", 0, 0, 0], ["Cd", "2d", "1/3", "2/3", 0.3688], ["Sb", "2d", "1/3", "2/3", 0.7369]], "relaxed_in": "r²SCAN+rVV10", "starting_structure": "a calculated one from the Materials Project"}, "ground_state": {"method": "r²SCAN+rVV10", "program": "dft", "energy_above_hull_meV_per_atom": 0, "magnetic_order": "none"}, "notes_on_the_results": {"notes": ["Two bands meet at the valence top, to within 5 meV.", "The remaining notes are on the crystal's structure and ground state.", "Learned potentials relaxed some other structures of this formula and put them higher, and DFT didn't calculate them, so one may still be lower.", "In r²SCAN+rVV10, a gap as narrow as this crystal's is often half the real one, or less."], "on_the_method": {"known_error": "Spin–orbit coupling takes much of this crystal's gap, so these masses can be far off, which our tests don't cover."}}, "run_times": {"this_property": ["r²SCAN+rVV10 single point with band energies, 2 runs (5 atoms, 196 k-points): 10 s (bands at 127 k-points) and 12 s (bands at 44 k-points) on 4 vCPUs (AMD EPYC).", "r²SCAN+rVV10 single point with band energies, 4 runs (5 atoms, 196 k-points): from 6 s (bands at 217 k-points) to 12 s (bands at 320 k-points) on 16 vCPUs (AMD EPYC), summing to 36 s.", "BoltzTraP2, band interpolation and Boltzmann transport (5 atoms, 4 bands, 603 irreducible k-points): 30 s on 4 vCPUs (Intel Xeon).", "Together these used 13 vCPU-minutes."]}}